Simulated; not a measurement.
{"formula": "Pt3V2Se8", "space_group": "Pbam", "property": "refractive index and optical absorption", "method": {"name": "r²SCAN by independent particles, moved to HSE06's gap, without excitons, local fields, phonons or spin–orbit coupling", "program": "dft", "known_error": "In our tests on 54 crystals with direct gaps over 1.2 eV, it missed the refractive index measured below the gap by 3% on average, while Abbe numbers were about a quarter too high, and absorption near the edge was often only half the measured."}, "notes": ["If p, d or f levels of Pt form a band edge, spin–orbit coupling mixes them, which can brighten a weak or forbidden transition, though not one that parity forbids, and can shrink the spread between polarisations.", "The onsets share the error of HSE06's gap. In our tests on nine compounds of Pd, Pt or Ir without moments, none an oxide, fluoride or chloride, HSE06 missed the measured gap by 0.3 eV on average, either way."], "caution": "The crystal's structure or ground state is in some doubt; see the notes after the results.", "structure": {"cell": {"a": 10.767, "b": 14.961, "c": 3.55}, "sites": [["Pt", "2a", 0, 0, 0], ["Pt", "4g", 0.135, 0.276, 0], ["V", "4h", 0.2056, 0.8726, 0.5], ["Se", "4g", 0.0408, 0.8407, 0], ["Se", "4g", 0.2262, 0.994, 0], ["Se", "4h", 0.0652, 0.3777, 0.5], ["Se", "4h", 0.2376, 0.709, 0.5]], "relaxed_in": "r²SCAN", "starting_structure": "a guess, made by putting other elements into another crystal's structure, and relaxing or resizing it with learned potentials"}, "values": {"refractive_index_at_long_wavelengths": 4.01, "electronic_permittivity": 16.1, "refractive_index_at_589_nm": 4.18, "refractive_index_at_589_nm_by_polarisation": {"along a": 4.19, "along b": 3.75, "along c": 4.59}, "birefringence_at_long_wavelengths": 0.041, "birefringence_at_589_nm": 0.84, "abbe_number": null, "onset_of_direct_absorption_at_1_per_μm_eV": 0.91, "onset_above_band_gap_eV": 0.1, "onset_of_direct_absorption_at_10_per_μm_eV": 1.13, "direct_absorption_at_589_nm_per_μm": 33, "efficiency_of_an_ideal_solar_cell_0.5_μm_thick_by_direct_absorption_percent": 24.7}, "ground_state": {"method": "r²SCAN", "program": "dft", "energy_above_hull_meV_per_atom": 56, "magnetic_order": "none"}, "notes_on_the_results": {"notes": ["Every transition is moved up by 0.27 eV, which makes the least direct gap 0.85 eV, as in HSE06. The band gap in HSE06 is 0.80 eV, and without phonons nothing is absorbed between the two.", "The transition across r²SCAN's least direct gap, at Γ, is forbidden or nearly so: its Kane energy 2|p|²/m is under 0.01 eV. The first transition at that point whose mean Kane energy is 1 eV or more lies 1.25 eV higher.", "Some polarisation reaches 1 per μm at 0.86 eV, and at 1.07 eV all of them do, a spread of 0.20 eV. By axis, it is first reached at 0.86 eV along a, 0.93 eV along b and 1.07 eV along c.", "Up to 8 eV, the mean ε₂, smoothed by 0.1 eV, has peaks of 12 at 1.4 eV and 15 at 2.6 eV.", "Light of 589 nm lies above the direct gap, so the index there is the real part of a complex one, which we haven't tested and which can change fast with the wavelength. The mean index doesn't rise from 656 nm to 486, where it is 4.04 and 3.88, so it has no Abbe number.", "Sunlight (AM1.5G) offers 54.2 mA/cm² above the band gap of 0.80 eV, of which a film 500 nm thick on a mirror, with no reflection at its front, absorbs 51.6 by direct transitions. With only the radiative loss of a perfect absorber with that gap, a film's efficiency would be 24.7%.", "The remaining notes are on the crystal's structure and ground state.", "In r²SCAN, a gap as narrow as this crystal's is often half the real one, or less."]}, "run_times": {"this_property": ["HSE06 single point with band energies (26 atoms, 24 k-points, bands at 7 k-points): 68 s on 32 vCPUs (Intel Xeon).", "HSE06 single point (26 atoms, 24 k-points): 55 s on 32 vCPUs (Intel Xeon).", "r²SCAN single point with independent-particle optics (26 atoms, 60 k-points, 30-point k-mesh for the optics, 365 bands, k·p interpolation between the k-points): 3.1 min on 16 vCPUs (Intel Xeon).", "r²SCAN single point with independent-particle optics (26 atoms, 60 k-points, 1 k-point for the optics, 88 empty bands): 46 s on 16 vCPUs (Intel Xeon).", "Together these used 2.1 vCPU-hours."]}}